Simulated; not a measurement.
{"formula": "TlCrGeTe3", "space_group": "P2_1/m", "property": "Bader charges", "method": {"name": "r²SCAN+rVV10, with Bader's analysis of the density", "program": "our DFT code", "known_error": "In our tests on over 100 crystals, our DFT code's and VASP's mean charges of an element differed by 0.01 e in the median, and by about 0.3 e at most, in perchlorates, where our DFT code's match a calculation with all the electrons."}, "notes": ["Sites are numbered by element in the order of the structure's list, and are given only where an element's atoms differ by 0.05 e or more.", "A Bader charge is not an oxidation state: in a salt it's usually smaller, and in an alloy it also counts how the atoms share the space.", "Our own script averages the atoms' charges, and gives any maximum of the density on a bond between two like atoms of a non-metal or metalloid to those atoms.", "Electrons between the atoms, as in an electride, count as an atom's unless the density has a maximum there.", "The values leave out spin–orbit coupling.", "The remaining notes are on the crystal's structure and ground state.", "r²SCAN+rVV10 can give a metal moments that are too large, or that the real one lacks, and can choose the wrong order."], "caution": "The crystal's structure or ground state is in some doubt; see the notes after the results.", "structure": {"cell": {"a": 8.637, "b": 4.024, "c": 10.622, "beta": 107.29}, "sites": [["Tl", "2e", 0.2252, 0.25, 0.2739], ["Cr", "2e", 0.6376, 0.25, 0.1575], ["Ge", "2e", 0.1176, 0.25, 0.5486], ["Te", "2e", 0.1306, 0.25, 0.8034], ["Te", "2e", 0.5917, 0.25, 0.893], ["Te", "2e", 0.6535, 0.25, 0.4243]], "relaxed_in": "r²SCAN+rVV10", "starting_structure": "a calculated one from the Open Quantum Materials Database"}, "values": {"mean_charges_e": {"Tl": 0.49, "Cr": 1.03, "Ge": 0.29, "Te": -0.61}, "charges_of_unlike_sites_e": {"Te1": -0.6, "Te2": -0.7, "Te3": -0.51}, "mean_basin_volumes_Å3": {"Tl": 31.3, "Cr": 12.4, "Ge": 19.9, "Te": 37.2}}, "ground_state": {"method": "r²SCAN+rVV10", "program": "our DFT code", "energy_above_hull_meV_per_atom": 29, "magnetic_order": "ferromagnetic", "kind_of_order_is_decided_in_this_method": false}, "notes_on_the_results": {"notes": ["The remaining notes are on the crystal's structure and ground state.", "The magnetic order is undecided, since the lowest states are too close to rank with confidence.", "The gap depends on the order: in r²SCAN+rVV10 and on the same k-points, another state, with opposed spins and no net moment, has a gap of 0.36 eV.", "The ground state's bands, in r²SCAN+rVV10, touch or overlap only slightly, and that functional can close a real gap.", "Spin–orbit coupling takes the ground state's density of states at the Fermi level from 0.05 to 0.10 per eV per atom."]}, "run_times": {"this_property": ["Our DFT code, r²SCAN+rVV10 single point with Bader charges (12 atoms, 280 k-points, spin-polarised): 36 s on 16 vCPUs (AMD EPYC)."]}}